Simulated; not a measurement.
{"formula": "Ag2NiGaF7", "space_group": "Imma", "property": "surface energy and band edges", "of": {"face": "(0 0 1)", "terminations": ["4 F, with Ag2Ga2 at 0.55 Å beneath it as cut", "F, with 2 F at 0.54 Å beneath it as cut"]}, "method": {"name": "r²SCAN+U (U = 2.4 eV on Ni) on a slab, with HSE06 for the band edges that are marked so", "program": "dft", "known_error": "Magnets with a gap are untested, and on ten faces of other crystals ionisation energies were on average 0.8 eV too low in r²SCAN and 0.4 eV off in HSE06, and up to 1.7 and 1.1 too low. No slab in those tests had a U."}, "notes": ["The slab was started in the crystal's magnetic order, and no other was tried at the face.", "The band edges are the crystal's own, and leave out the face's states in the gap, which either side may hold.", "The moments are sizes, for each element's outermost atoms, however deep those lie. Each is within a sphere whose radius is about 0.4 of its atom's shortest bond, so a change in that bond at the face changes the value by that alone.", "The cut breaks 5.4 Ni–F (2.00 Å), 2.7 Ag–F (2.37 Å) and 2.7 Ga–F (1.91 Å) bonds per nm², besides 8.1 Ag–F (2.79 to 2.87 Å) contacts, for the two new faces together.", "The slab's two sides differ, so its energy and stress are their means, and any pair of numbers is in the order of the terminations.", "With a U, the d or f electrons at a face may have several states, and no other was sought.", "The slab is bare and stoichiometric. A learned potential (PET-OMat) chose its cut and starting positions, from which r²SCAN+U relaxed it, with its middle held. A reconstruction may have been missed.", "The remaining notes are on the crystal's structure and ground state.", "In our tests on five chlorides and bromides, the gap in r²SCAN with a U was up to 1.5 eV too narrow. We have tested no fluoride, whose gap may be several eV too narrow.", "r²SCAN+U can choose the wrong magnetic order, or give one to a crystal that really has none."], "structure": {"cell": {"a": 7.264, "b": 10.22, "c": 7.688}, "sites": [["Ag", "4a", 0, 0, 0], ["Ag", "4c", 0.25, 0.25, 0.25], ["Ni", "4d", 0.25, 0.25, 0.75], ["Ga", "4b", 0, 0, 0.5], ["F", "4e", 0, 0.25, 0.8532], ["F", "8h", 0, 0.0906, 0.2832], ["F", "16j", 0.1892, 0.114, 0.5715]], "relaxed_in": "r²SCAN+U (U = 2.4 eV on Ni)", "starting_structure": "a calculated one from the Materials Cloud three-dimensional crystals database, as copied in the data set Massive Atomic Diversity", "slab": {"atoms": 110, "thickness_A": 19.2, "surface_cell": {"a": 7.26, "b": 10.22, "gamma": 90.0}}}, "values": {"mean_surface_energy_J_per_m2": 0.71, "ionisation_energy_eV": [6.38, 6.82], "electron_affinity_eV": [4.31, 4.75], "ionisation_energy_hse06_eV": [7.44, 7.9], "electron_affinity_hse06_eV": [3.79, 4.26], "filled_surface_states_above_valence_top_eV": 1.19, "mean_tensile_surface_stress_averaged_over_directions_N_per_m": 0.4, "outer_atoms_move_out_from_slab_middle_A": [{"F": 0.01}, {"F": -0.01}], "moment_within_spheres_of_topmost_atoms_μB": [{"Ni": 1.74}, {"Ni": 1.7}], "their_moment_within_spheres_in_the_crystal_μB": [{"Ni": 1.75}, {"Ni": 1.75}]}, "ground_state": {"method": "r²SCAN+U", "program": "dft", "energy_above_hull_meV_per_atom": 2, "magnetic_order": "antiferromagnetic"}, "run_times": {"this_property": ["The learned potential PET-OMat, first guess at the structure, which DFT may not use (22 atoms): 10 s on 4 vCPUs (Intel Xeon).", "The learned potential PET-OMat, screening and relaxations of candidate slabs, 5 runs: from 2.3 min (at most 96 atoms, 1 face) to 6.9 min (at most 96 atoms, 11 faces) on 16 vCPUs, summing to 20 min.", "r²SCAN+U single point, 31 runs (spin-polarised): from 13 s (22 atoms, 45 k-points) to 10 min (66 atoms, 64 k-points, cell with vacuum) on 16 vCPUs, summing to 75 min.", "r²SCAN+U single point (22 atoms, 36 k-points, spin-polarised): 28 s on 4 vCPUs (AMD EPYC).", "r²SCAN+U relaxation in a fixed cell, 8 runs (spin-polarised, cell with vacuum): from 69 s (44 atoms, 9 k-points, 6 steps) to 7.8 min (132 atoms, 6 k-points, 6 steps) on 16 vCPUs (AMD EPYC), summing to 26 min.", "r²SCAN+U single point with band energies, 4 runs (spin-polarised, cell with vacuum): from 2.6 min (66 atoms, 9 k-points, bands at 20 k-points) to 9.4 min (132 atoms, 6 k-points, bands at 17 k-points) on 16 vCPUs, summing to 21 min.", "r²SCAN+U single point with band energies (22 atoms, 3×3×3 k-mesh, bands at 1 k-point, spin-polarised): 19 s on 4 vCPUs (AMD EPYC).", "HSE06 single point with band energies (22 atoms, 3×3×3 k-mesh, bands at 2 k-points, spin-polarised): 59 s on 16 vCPUs (AMD EPYC).", "HSE06 single point, 4 runs (spin-polarised, cell with vacuum): from 1.9 min (44 atoms, 4 k-points) to 12 min (66 atoms, 6 k-points) on 16 vCPUs (AMD EPYC), summing to 20 min.", "Together these used 43 vCPU-hours.", "These runs were for 7 cuts of its faces together."]}}